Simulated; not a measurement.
{"formula": "Rb2AlF5", "space_group": "P4/mmm", "property": "relaxed structure and formation energy", "method": {"name": "r²SCAN", "program": "dft", "known_error": "On oxides and halides in our tests, it missed measured formation enthalpies by 0.07 eV per atom and volumes by 1% on average. Its competing phases and elements may have used any of our builds. Put on one zero, their energies agreed within 0.13 meV per atom in nine of ten, but about one magnetic run in fifty ended in another state."}, "notes": ["A learned potential took the relaxation's first steps, and DFT finished it. No distortion of lower symmetry was looked for, except any that an order of spins or orbitals brings, so the crystal may be unstable against one.", "The hull is built from a list of measured and predicted phases of these elements, in the same method. Most of those were relaxed by a learned potential and then loosely by DFT, which in a few left the potential's cell as it was.", "A label such as F1 counts that element's sites, in the structure's order.", "The formation energy is relative to bcc Rb, fcc Al and F₂ molecules.", "Our list of phases has no other structure of this formula, so none was compared.", "The gap of a halide in r²SCAN is typically 25 to 35% too narrow, by our tests."], "values": {"formation_energy_eV_per_atom": -3.515, "energy_above_hull_meV_per_atom": 0, "cohesive_energy_eV_per_atom": 4.7, "band_gap_eV": 7.15, "gap_is_direct": false, "least_direct_gap_eV": 7.19, "density_g_per_cm3": 3.37, "volume_Å3_per_atom": 18.02, "magnetic_order": "none", "dimensions_of_bonding": 3, "is_polar": false, "nearest_neighbours_Å": {"Al–F": 1.79, "Rb–F": 2.91}, "neighbours": {"Rb": "10 F (8 at 2.91 and 2 at 3.10 Å)", "Al": "6 F (4 at 1.79 and 2 at 1.88 Å) [AlF₆ octahedron]", "F1": "2 Al at 1.88 Å (180° apart) and 4 Rb at 3.10 Å", "F2": "1 Al at 1.79 Å and 4 Rb at 2.91 Å"}, "shortest_distances_of_other_pairs_Å": {"Rb–Al": 3.62, "Rb–Rb": 3.75, "Al–Al": 3.75}, "lowest_mixture_of_other_formulas": [{"formula": "Rb3AlF6", "space_group": "I4/m", "share_of_atoms": 0.625, "formation_energy_eV_per_atom": -3.421, "structure_is_from": "OQMD"}, {"formula": "RbAlF4", "space_group": "Pmmn", "share_of_atoms": 0.375, "formation_energy_eV_per_atom": -3.654, "structure_is_from": "the Materials Project"}], "energy_above_that_mixture_meV_per_atom": -7}, "structure": {"cell": {"a": 6.199, "c": 3.752}, "sites": [["Rb", "2e", 0, 0.5, 0.5], ["Al", "1a", 0, 0, 0], ["F", "1b", 0, 0, 0.5], ["F", "4j", 0.2041, 0.2041, 0]], "relaxed_in": "r²SCAN", "before_relaxation": {"source": "a calculated one, made by putting other elements into a structure from the Materials Project or the Crystallography Open Database and relaxing it with the learned potential PET-OMat", "space_group": "P4/mmm", "cell": {"a": 6.318, "c": 3.818}, "sites": [["Rb", "2e", 0, 0.5, 0.5], ["Al", "1a", 0, 0, 0], ["F", "1b", 0, 0, 0.5], ["F", "4j", 0.2028, 0.2028, 0]]}}, "notes_on_the_results": {"notes": ["Through its 6 F, Al shares corners with 2 Al (Al–F–Al 180°). That count leaves out Rb.", "The relaxed crystal is itself among the listed phases, one built by analogy with a form of K₂AlF₅.", "No moments survive from a start with parallel spins.", "The band gap is indirect, from Z to Γ. The least direct gap lies at Γ."]}, "run_times": {"relaxation_and_ground_state": ["r²SCAN single point, 2 runs (8 atoms): 9 s (72 k-points, spin-polarised) and 21 s (250 k-points) on 4 vCPUs.", "r²SCAN relaxation (8 atoms, 72 k-points, 5 steps): 11 s on 4 vCPUs (Intel Xeon Platinum 8488C).", "r²SCAN single point with band energies, 2 runs (8 atoms, 72 k-points): 4 s (bands at 12 k-points) and 13 s (bands at 67 k-points) on 4 vCPUs (Intel Xeon).", "Together these used 3.9 vCPU-minutes."]}}